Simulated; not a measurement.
{"subject": "A step of wet etching: the Si–H bond of Si(SiH₃)(SnH₃)(OH)–H, attacked in water by H₂O₂, as an oxidant, with 3 further water molecules", "context": "The cluster is a free molecule that stands for one site of SiGeSn, with no lattice to hold it. The etchant is met in peroxide baths. Clusters and etchants are crossed systematically, so this needn't be a workable etch, and one step's rate isn't a film's etch rate.", "cluster_smiles": "O[Si:1]([SiH3])([SnH3])[H:2]", "etchant_smiles": "[OH:3][OH:4]", "numbered_atoms": "1 is the centre, 2 leaves it, and 3 or an atom like it attacks, and parts from 4. Protons on N, O, S and halogens are free to move, so the names are of the starting forms.", "total_charge": 0, "method": {"search": "A learned potential (OrbMol-v2), with a correction for the solvent that we fitted to DFT, searched at random for the complexes, intermediates and saddles, with protons passing directly or by way of the other molecules. It kept only paths on which the named etchant breaks the named bond, though a water may bind the centre too, and which leave the cluster's other bonds whole. So an attack by another of the molecules, on another bond or on a capping group may be faster. Most of that search ran on a quicker network that we taught to copy the potential, which then refined the lowest. A further search sought only a 1,2-shift, in which the oxidant's O binds one end of the bond, and the other end moves on to it as the oxidant splits. All structures are closed shells, so no path by way of radicals, or of the solid's own electrons and holes, was searched.", "structures_and_vibrations": "B3LYP-D4 in PySCF, in a C-PCM continuum of water with SMD's radii (but at least 2 Å for metals), then converged the lowest candidates, followed each saddle downhill to both its ends by relaxations in short steps, and gave the vibrations, by differences of its forces. Its basis is def2-SVP on H to F, and def2-TZVP on heavier atoms without the main groups' f functions, with diffuse functions on N, chalcogens and halogens. Every structure, vibration and energy here is from DFT or beyond. ", "energies": "Final energies are single points by PySCF, in the def2-TZVPD basis with density fitting, in SMD's continuum of water at 25 °C, with SMD18's radii for Br and I and at least 2 Å for each metal. Elements past Kr have def2's scalar-relativistic core potentials, and there is no other relativity, no spin–orbit coupling and no counterpoise correction. The second continuum is C-PCM, with 1.2 times the van der Waals radii (1.32 Å for H, and at least 2.4 Å for metals) and no surface tensions. The values in a vacuum are on the same structures. There most ions with two or more negative charges don't bind their last electrons, which only the basis holds in. CCSD(T) is a composite estimate of its basis limit in a vacuum, with ωB97M-V's solvation energy added: Hartree–Fock in quadruple zeta, MP2's correlation extrapolated from triple and quadruple zeta (both by PySCF), and Psi4's DLPNO-CCSD(T) less its local MP2 in triple zeta, with its normal cut-offs, but for a tight one on pairs and looser ones on triples. The bases are jun-cc-pV(n+d)Z for H, B to F and Al to Cl, cc-pwCVnZ for the d block, and aug-cc-pwCVnZ less its highest diffuse shell for the heavier p block, with core potentials from Cu on. The d block's outer cores and the heavier p block's d shells are correlated, and other cores are frozen. On 14 small reactions of ours, the local approximation was 0.014 eV (0.6% of their mean size) from canonical CCSD(T) on average, and at most 0.04 eV (3%), and bound every complex a little too weakly.", "charges_and_bond_orders": "Charges, Wiberg's bond orders (both in intrinsic atomic orbitals) and frontier levels are ωB97M-V's in SMD. Atoms are numbered by their lines in that point's own structure, and angles are in degrees.", "free_energies": "A free energy adds to each method's energy the zero-point and thermal terms of a rigid rotor and harmonic oscillator, with Grimme's free-rotor entropy for soft modes, at 1 mol/L. Each state is the lowest arrangement that was found for it, with no symmetry number or entropy of conformers, so values are for one bond. Changes of conformer and of hydrogen bonds, the moves of protons away from an intermediate's centre or within the reactants' and products' complexes, and a metal's uptake of water are all taken to be fast.", "barriers_and_rates": "The barrier is the largest rise in free energy along the path, from the separate reactants, their complex, or any intermediate that is reached before that rise's top. B3LYP-D4, with estimated thermal terms, judges which minima off the path are so reached. But where such a minimum seemed deep enough to raise the barrier, and its way in lay within about 30 kJ/mol of that top, ωB97M-V at 25 °C settles it for all methods. Every method's barrier is along the path that is lowest by ωB97M-V, which needn't be its own lowest. Rates are Eyring's, with no tunnelling or recrossing. The continuum is that of pure water at 25 °C at every temperature, which is a rough stand-in for a hot or concentrated bath, and its own entropy is counted in the energy. Bringing molecules together costs a gas's entropy here, so a barrier from the separate reactants probably grows too fast with temperature, by roughly 15 kJ/mol in 100 K, and these rates give no reliable activation energy."}, "known_errors": "These calculations missed their check against measurements, in every method. On 31 measured rates of molecules in water, ωB97M-V's barriers are 13 kJ/mol (17%) off on average, which is over a hundredfold in rate. It orders 49 of 53 clearly different pairs of molecules' rates rightly, but its differences are about as far off as the measured ones are large. Against 19 etch rates of Si, Ge and their compounds, each taken as one site's barrier, it's 27 kJ/mol (30%) off, and orders only 16 of 21 clear pairs rightly, so it doesn't predict selectivities. Its 22 activation energies are 30 kJ/mol (51%) too low on average. No molecule tested an oxidation, fluoride's attack on Si, or any bond of Si or Ge but Si–O, and nothing tested HfO₂, ZrO₂, a low-k film or any III–V compound but AlN. For Si–Si and Si–H bonds, ωB97M-V's barriers are 4 kJ/mol (5%) off on average against five etch rates of silicon, in baths with no oxidant. In our oxidations by peroxides, ωB97M-V is on average 14 kJ/mol (about 12% of the barrier) above CCSD(T) at 100 highest saddles whose O–O is over 1.7 Å, by up to 49, but on average level with it at 292 shorter ones. So a barrier with a long O–O is probably too high, and its choice between two mechanisms with unlike O–O lengths is unreliable. The products' complex is the lowest oxidised form that was found, which may lie further steps beyond the last saddle. In our own tests, three new searches in place of the one, with an earlier and less thorough way of following them up, moved 102 barriers by 4 kJ/mol (6%) on average, 13 of them by over 10, and by at most 26. Converging and vibrating the structures again in a triple-zeta basis on every atom moved 21 smaller cases' barriers by 1.2 kJ/mol (1.4%) on average, and by at most 4. The forces leave out the grid's response. Adding it, on a finer grid, moved 34 structures' free energies by 0.3 kJ/mol on average (0.4% of a typical barrier), and by at most 3.", "separate_reactants": {"about": "The zero of every level is the cluster alone at 1 mol/L, and the etchant together with its waters at 1 mol/L, each in the continuum.", "cluster": {"centre": "Si2", "centre's_charge": 0.63, "centre's_neighbours": [{"atoms": "Si2–H6", "group": "H, which leaves", "length_ang": 1.486, "bond_order": 0.93, "charge": -0.14}, {"atoms": "Si2–O1", "group": "OH", "length_ang": 1.676, "bond_order": 0.74, "charge": -0.91, "hydrogen_bonds_accepted": 0, "angle_from_the_leaving_atom": 104}, {"atoms": "Si2–Si3", "group": "SiH₃", "length_ang": 2.353, "bond_order": 0.96, "charge": 0.35, "angle_from_the_leaving_atom": 110}, {"atoms": "Si2–Sn4", "group": "SnH₃", "length_ang": 2.593, "bond_order": 0.93, "charge": 0.49, "angle_from_the_leaving_atom": 109}], "highest_filled_eV": -8.923, "lowest_empty_eV": 0.758}, "etchant_with_its_waters": {"molecules": "H₂O₂ + 3 H₂O", "highest_filled_eV": -10.452}}, "mechanism": "oxidation in one step", "lowest_path_found": [{"point": "the reactants' complex", "molecules": "Si₂SnH₈O + H₂O₂ + 3 H₂O", "free_energy_at_25_C_kJ_per_mol": {"ωB97M-V": 21.1, "PBE0-D3(BJ)": 14.8, "r²SCAN-D4": 16.9, "LC-ωPBE-D3(BJ)": 19.2, "ωB97M-V in C-PCM": 28.9}, "energy_without_thermal_terms_by_ωB97M-V_kJ_per_mol": -37.1, "centre": "Si2", "centre's_charge": 0.61, "centre's_neighbours": [{"atoms": "Si2–H5", "group": "H, which leaves", "length_ang": 1.492, "bond_order": 0.91, "charge": -0.15}, {"atoms": "Si2–O1", "group": "OH", "length_ang": 1.671, "bond_order": 0.74, "charge": -0.89, "hydrogen_bonds_accepted": 1, "angle_from_the_leaving_atom": 110}, {"atoms": "Si2–Si3", "group": "SiH₃", "length_ang": 2.346, "bond_order": 0.99, "charge": 0.39, "angle_from_the_leaving_atom": 109}, {"atoms": "Si2–Sn4", "group": "SnH₃", "length_ang": 2.59, "bond_order": 0.94, "charge": 0.48, "angle_from_the_leaving_atom": 107}]}, {"point": "saddle 1", "what": "Between the two ends of its descents, Si2–O7 forms, H5–O7 forms, Si2–H5 breaks and O6–O7 breaks.", "unstable_mode_per_cm": "472i", "that_mode_mostly_changes": ["H5–O7", "O6–O7"], "free_energy_at_25_C_kJ_per_mol": {"ωB97M-V": 135.2, "PBE0-D3(BJ)": 124.9, "r²SCAN-D4": 96.0, "LC-ωPBE-D3(BJ)": 155.3, "ωB97M-V in C-PCM": 141.1}, "energy_without_thermal_terms_by_ωB97M-V_kJ_per_mol": 84.3, "centre": "Si2", "centre's_charge": 0.81, "centre's_neighbours": [{"atoms": "Si2–H5", "group": "H, which leaves", "length_ang": 1.535, "bond_order": 0.72, "charge": -0.14}, {"atoms": "Si2–O1", "group": "OH", "length_ang": 1.696, "bond_order": 0.69, "charge": -0.9, "hydrogen_bonds_accepted": 1, "angle_from_the_leaving_atom": 122}, {"atoms": "Si2–Si3", "group": "SiH₃", "length_ang": 2.402, "bond_order": 0.85, "charge": 0.26, "angle_from_the_leaving_atom": 92}, {"atoms": "Si2–Sn4", "group": "SnH₃", "length_ang": 2.612, "bond_order": 0.89, "charge": 0.41, "angle_from_the_leaving_atom": 121}, {"atoms": "Si2–O7", "group": "O(O)", "length_ang": 1.884, "bond_order": 0.43, "charge": -0.53, "hydrogen_bonds_accepted": 1, "angle_from_the_leaving_atom": 65}], "other_changing_bonds": [{"atoms": "H5–O7", "length_ang": 1.853, "bond_order": 0.13}, {"atoms": "O6–O7", "length_ang": 1.619, "bond_order": 0.78}]}, {"point": "the products' complex", "molecules": "Si₂SnH₈O₂ + 4 H₂O", "free_energy_at_25_C_kJ_per_mol": {"ωB97M-V": -420.9, "PBE0-D3(BJ)": -418.4, "r²SCAN-D4": -421.7, "LC-ωPBE-D3(BJ)": -421.9, "ωB97M-V in C-PCM": -422.9}, "energy_without_thermal_terms_by_ωB97M-V_kJ_per_mol": -481.4, "centre": "Si2", "centre's_charge": 0.97, "centre's_neighbours": [{"atoms": "Si2–H5", "group": "H(O), which leaves", "length_ang": 3.546, "bond_order": 0, "charge": 0.39}, {"atoms": "Si2–O1", "group": "OH", "length_ang": 1.665, "bond_order": 0.75, "charge": -0.89, "hydrogen_bonds_accepted": 1}, {"atoms": "Si2–Si3", "group": "SiH₃", "length_ang": 2.352, "bond_order": 0.94, "charge": 0.35}, {"atoms": "Si2–Sn4", "group": "SnH₃", "length_ang": 2.588, "bond_order": 0.92, "charge": 0.47}, {"atoms": "Si2–O10", "group": "OH", "length_ang": 1.665, "bond_order": 0.75, "charge": -0.9, "hydrogen_bonds_accepted": 1}]}], "barrier": {"at_25_C_kJ_per_mol": {"ωB97M-V": 135.2, "PBE0-D3(BJ)": 124.9, "r²SCAN-D4": 96.0, "LC-ωPBE-D3(BJ)": 155.3, "ωB97M-V in C-PCM": 141.1}, "range_over_the_methods_kJ_per_mol": 59.3, "that_range_as_percent_of_ωB97M-V's_barrier": 44, "by_ωB97M-V_it_runs": "from the separate reactants to saddle 1", "its_parts_by_ωB97M-V_kJ_per_mol": {"energy_in_a_vacuum": 44.2, "the_continuum": 40.1, "zero_point_energy": -2.7, "thermal_enthalpy": -0.1, "minus_T_times_entropy": 53.7}, "the_same_rise_by_the_structures'_B3LYP-D4_kJ_per_mol": 131.9}, "rates": [{"celsius": 25, "barrier_by_ωB97M-V_kJ_per_mol": 135.2, "log10_of_the_rate_per_second_with_1_mol_per_L_of_etchant": {"ωB97M-V": -10.9, "PBE0-D3(BJ)": -9.1, "r²SCAN-D4": -4.0, "LC-ωPBE-D3(BJ)": -14.4, "ωB97M-V in C-PCM": -11.9}, "log10_of_the_dilute_rate_constant_from_the_separate_reactants_by_ωB97M-V_L_per_mol_s": -10.9}, {"celsius": 80, "barrier_by_ωB97M-V_kJ_per_mol": 145.7, "log10_of_the_rate_per_second_with_1_mol_per_L_of_etchant": {"ωB97M-V": -8.7, "PBE0-D3(BJ)": -7.1, "r²SCAN-D4": -2.9, "LC-ωPBE-D3(BJ)": -11.6, "ωB97M-V in C-PCM": -9.5}}], "rival_saddles": [{"between_the_same_states_as": "saddle 1", "point": "saddle 2", "what": "Between the two ends of its descents, Si2–O6 forms, H5–O6 forms, Si2–H5 breaks, O6–O7 breaks, H18 moves from O9 to O8, H20 moves from O8 to O7 and H25 moves from O6 to O9.", "unstable_mode_per_cm": "898i", "that_mode_mostly_changes": ["H5–O6", "Si2–H5"], "free_energy_at_25_C_kJ_per_mol": {"ωB97M-V": 162.1, "PBE0-D3(BJ)": 123.4, "r²SCAN-D4": 81.9, "LC-ωPBE-D3(BJ)": 184.4, "ωB97M-V in C-PCM": 165.0}, "energy_without_thermal_terms_by_ωB97M-V_kJ_per_mol": 116.3, "centre": "Si2", "centre's_charge": 0.66, "centre's_neighbours": [{"atoms": "Si2–H5", "group": "H, which leaves", "length_ang": 1.621, "bond_order": 0.56, "charge": -0.02}, {"atoms": "Si2–O1", "group": "OH", "length_ang": 1.644, "bond_order": 0.82, "charge": -0.91, "hydrogen_bonds_accepted": 0, "angle_from_the_leaving_atom": 108}, {"atoms": "Si2–Si3", "group": "SiH₃", "length_ang": 2.352, "bond_order": 0.97, "charge": 0.41, "angle_from_the_leaving_atom": 103}, {"atoms": "Si2–Sn4", "group": "SnH₃", "length_ang": 2.597, "bond_order": 0.91, "charge": 0.51, "angle_from_the_leaving_atom": 104}, {"atoms": "Si2–O6", "group": "OH(O)", "length_ang": 2.917, "bond_order": 0.1, "charge": -0.47, "hydrogen_bonds_accepted": 0, "angle_from_the_leaving_atom": 10}], "other_changing_bonds": [{"atoms": "H5–O6", "length_ang": 1.348, "bond_order": 0.32}, {"atoms": "O6–O7", "length_ang": 1.801, "bond_order": 0.61}]}], "net_reaction": {"about": "That bond's reaction with the neutral reagent, between separate molecules in the continuum with no explicit water, each at 1 mol/L but for water, which is pure. The path's own products may differ from these, as by taking up water. Against eight measured equilibria, ωB97M-V's net reactions are 28 kJ/mol (109%) too favourable for the four in which HF replaces a borate's OH, and 6 (47%) off on average for the rest.", "smiles": "OO + O[SiH]([SiH3])[SnH3] >> O + O[Si](O)([SiH3])[SnH3]", "free_energy_at_25_C_kJ_per_mol": {"ωB97M-V": -431.6, "PBE0-D3(BJ)": -423.5, "r²SCAN-D4": -426.5, "LC-ωPBE-D3(BJ)": -431.8, "CCSD(T)": -442.1, "ωB97M-V in C-PCM": -429.3}, "energy_without_thermal_terms_by_ωB97M-V_kJ_per_mol": -448.4}, "other_saddles_or_held_points": {"about": "These are the structures' own B3LYP-D4 energies, with no thermal terms, above the reactants' complex. None is on the paths above.", "list": [{"between": ["the reactants' complex", "a side reaction's product"], "is_a_saddle": true, "energy_kJ_per_mol": 57.2, "changing_bonds_ang": ["Si–Sn 2.81", "Si–O 1.90", "O–H 1.22", "O–H 1.19"]}, {"between": ["the reactants' complex", "an adduct"], "is_a_saddle": false, "energy_kJ_per_mol": 59.3, "changing_bonds_ang": ["Si–O 1.87"]}, {"between": ["the products' complex", "a side reaction's product"], "is_a_saddle": true, "energy_kJ_per_mol": 93.3, "changing_bonds_ang": ["O–Si 1.84", "Si–H 1.60", "H–O 1.72", "O–O 1.72"]}, {"between": ["an adduct", "a side reaction's product"], "is_a_saddle": true, "energy_kJ_per_mol": 94.8, "changing_bonds_ang": ["Si–Si 2.45", "Si–Sn 2.75", "Si–O 2.52", "O–O 1.74", "O–H 1.03"]}]}, "starts_in_the_search": 11186, "doubts": ["Some of these results are doubtful; see the notes after them."], "series": ["Si(SiH₃)(OH)R–H, in which what changes is the group R on the centre", "Si(SiH₃)(SnH₃)(OH)–H with each etchant"], "structures_ang": {"the separate cluster": ["O 0.181 2.205 0.418", "Si -0.113 0.792 -0.434", "Si -2.020 -0.322 0.376", "Sn 1.940 -0.792 -0.400", "H 0.368 2.132 1.366", "H -0.350 1.253 -1.826", "H -2.270 -1.538 -0.446", "H -1.803 -0.744 1.786", "H -3.230 0.543 0.328", "H 3.353 -0.014 -0.996", "H 2.283 -1.332 1.196", "H 1.662 -2.184 -1.368"], "the reactants' complex": ["O -1.452 -1.018 -0.070", "Si -0.487 -1.235 1.277", "Si -1.167 0.305 2.909", "Sn 2.020 -0.997 0.671", "H -0.682 -2.613 1.814", "O -0.831 1.879 -1.651", "O -2.027 1.460 -0.967", "O -0.686 -2.269 -2.271", "O 0.718 -0.041 -2.922", "O 0.735 2.897 0.270", "H -1.209 -1.549 -0.887", "H -0.392 0.047 4.152", "H -0.913 1.703 2.475", "H -2.617 0.163 3.211", "H 3.028 -1.324 2.025", "H 2.473 -2.076 -0.589", "H 2.418 0.587 0.125", "H 0.167 0.627 -2.449", "H -1.804 0.540 -0.655", "H -0.087 -3.006 -2.076", "H -0.279 2.285 -0.922", "H 1.570 -0.030 -2.459", "H -0.099 -1.528 -2.575", "H 1.352 2.167 0.460", "H 0.250 3.027 1.101"], "saddle 1": ["O 1.392 -0.341 1.083", "Si 0.435 -1.083 -0.104", "Si 2.060 -2.706 -0.805", "Sn 0.269 0.281 -2.326", "H -0.598 -2.166 0.234", "O -1.536 1.105 0.888", "O -1.193 -0.451 0.601", "O -2.991 1.735 -1.133", "O 0.728 2.320 0.939", "O -0.221 -0.415 3.332", "H 0.971 -0.343 1.977", "H 3.345 -2.107 -1.283", "H 1.546 -3.536 -1.939", "H 2.434 -3.672 0.277", "H 1.235 -0.409 -3.582", "H 0.771 1.926 -2.210", "H -1.331 0.347 -2.992", "H -2.075 1.379 0.059", "H -0.646 1.626 0.895", "H -3.011 2.693 -1.295", "H -2.601 1.351 -1.940", "H 0.840 2.779 1.787", "H 1.266 1.498 1.013", "H -0.179 -1.225 3.863", "H -0.909 -0.587 2.661"], "the products' complex": ["O -1.087 -0.333 0.775", "Si 0.458 0.287 0.729", "Si 1.667 -0.945 2.326", "Sn 0.422 2.848 1.105", "H 0.388 -2.786 -1.038", "O 1.215 -2.491 -1.498", "O -2.678 1.012 -0.908", "O -1.119 -2.978 -0.131", "O -0.590 1.259 -2.678", "O 1.108 0.088 -0.791", "H -1.758 0.149 0.211", "H 3.097 -0.536 2.303", "H 1.128 -0.693 3.689", "H 1.587 -2.405 2.047", "H 1.994 3.471 1.418", "H -0.569 3.271 2.444", "H -0.191 3.675 -0.271", "H -1.998 1.193 -1.605", "H -2.923 1.883 -0.560", "H -1.223 -2.064 0.219", "H -1.879 -3.112 -0.717", "H -0.308 2.176 -2.817", "H 1.228 -0.859 -1.093", "H 1.934 -2.978 -1.067", "H 0.098 0.870 -2.090"], "saddle 2": ["O 2.332 0.376 0.107", "Si 1.066 1.268 0.661", "Si 1.676 3.539 0.673", "Sn -0.039 0.340 2.820", "H -0.120 1.216 -0.443", "O -0.898 0.718 -1.425", "O -1.982 0.157 -2.749", "O -2.372 -2.489 -2.399", "O -0.781 -1.783 -0.337", "O 1.887 -2.232 -0.002", "H 2.234 -0.623 0.094", "H 2.739 3.770 1.686", "H 2.176 3.948 -0.665", "H 0.477 4.343 1.024", "H -0.563 -1.279 2.605", "H -1.396 1.308 3.227", "H 1.080 0.381 4.121", "H -1.357 -2.239 -1.004", "H -2.755 0.674 -2.466", "H -2.274 -1.521 -2.613", "H 2.027 -2.684 0.844", "H -1.933 -2.959 -3.124", "H -1.249 -1.831 0.512", "H 0.905 -2.200 -0.121", "H -0.879 -0.199 -1.023"]}, "notes_on_the_results": {"doubts": ["By r²SCAN-D4, saddle 2 is lower than saddle 1, so its own lowest path would cross that one."]}, "run_times": ["search by a learned potential (OrbMol-v2) plus a model of solvation, 2 runs (25 atoms): 544 to 578 s each on 32 vCPUs (AMD EPYC, Intel Xeon).", "convergence of saddles, with the descents to their ends, by B3LYP-D4 in C-PCM water, in PySCF, 10 runs (25 atoms): 151 to 1,519 s each on 8 vCPUs (AMD EPYC, Intel Xeon).", "relaxation of the lowest candidates by B3LYP-D4 in C-PCM water, in PySCF, 3 runs (25 atoms): 276 to 502 s each on 8 vCPUs (AMD EPYC, Intel Xeon).", "vibrations by B3LYP-D4 in C-PCM water, in PySCF, 5 runs (13 to 25 atoms): 119 to 1,162 s each on 16 vCPUs (AMD EPYC, Intel Xeon).", "def2-TZVPD single points in PySCF, in four functionals in SMD water, and in ωB97M-V also in C-PCM and a vacuum, 9 runs (3 to 25 atoms): 18 to 1,087 s each on 4 vCPUs (AMD EPYC, Intel Xeon).", "search by a learned potential (OrbMol-v2) plus a model of solvation, 6 runs (12 to 25 atoms): 74 to 952 s each on 16 vCPUs (AMD EPYC, Intel Xeon).", "relaxed scan of a bond by B3LYP-D4 in C-PCM water, in PySCF, 2 runs (25 atoms): 437 to 1,135 s each on 8 vCPUs (AMD EPYC).", "relaxation of the lowest candidates by B3LYP-D4 in C-PCM water, in PySCF, 5 runs (3 to 13 atoms): 17 to 203 s each on 4 vCPUs (AMD EPYC).", "vibrations by B3LYP-D4 in C-PCM water, in PySCF, 4 runs (3 to 13 atoms): 7 to 237 s each on 4 vCPUs (AMD EPYC, Intel Xeon).", "search by a learned potential (OrbMol-v2) plus a model of solvation, 2 runs (3 to 4 atoms): 10 to 60 s each on 4 vCPUs (AMD EPYC)."]}